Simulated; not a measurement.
{"formula": "BaCu6Si2", "space_group": "P4/mmm", "property": "Bader charges", "method": {"name": "r²SCAN, with Bader's analysis of the density", "program": "our DFT code", "known_error": "In our tests on over 100 crystals, our DFT code's and VASP's mean charges of an element differed by 0.01 e in the median, and by about 0.3 e at most, in perchlorates, where our DFT code's match a calculation with all the electrons."}, "notes": ["Sites are numbered by element in the order of the structure's list, and are given only where an element's atoms differ by 0.05 e or more.", "A Bader charge is not an oxidation state: in a salt it's usually smaller, and in an alloy it also counts how the atoms share the space.", "Our own script averages the atoms' charges, and gives any maximum of the density on a bond between two like atoms of a non-metal or metalloid to those atoms.", "Electrons between the atoms, as in an electride, count as an atom's unless the density has a maximum there."], "structure": {"cell": {"a": 4.127, "c": 8.785}, "sites": [["Ba", "1a", 0, 0, 0], ["Cu", "1b", 0, 0, 0.5], ["Cu", "1d", 0.5, 0.5, 0.5], ["Cu", "4i", 0, 0.5, 0.3396], ["Si", "2h", 0.5, 0.5, 0.2166]], "relaxed_in": "r²SCAN", "starting_structure": "a calculated one from the Alexandria database"}, "values": {"mean_charges_e": {"Ba": 1.3, "Cu": -0.1, "Si": -0.35}, "charges_of_unlike_sites_e": {"Cu1": 0.0, "Cu2": -0.03, "Cu3": -0.14}, "mean_basin_volumes_Å3": {"Ba": 26.6, "Cu": 13.4, "Si": 21.4}}, "ground_state": {"method": "r²SCAN", "program": "our DFT code", "energy_above_hull_meV_per_atom": 74, "magnetic_order": "none"}, "run_times": {"this_property": ["Our DFT code, r²SCAN single point with Bader charges (9 atoms, 576 k-points): 45 s on 4 vCPUs (Intel Xeon)."]}}